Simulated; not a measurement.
{"material": "amorphous SiO₂/largely crystalline HfO₂ with an oxide layer of 75% Pb and 25% Sm", "family": "dipole layers between amorphous silica and largely crystalline hafnia", "design": {"dopant": "Pb", "codopant": "Sm", "share": 25}, "added_cations_1e14_per_cm2": {"Pb": 5.44, "Sm": 1.81}, "method": "Learned potentials made this structure. NEP89 quenched the two films, and PET-MAD relaxed them, and then, with every mass set to 25 u, melted the middle of the stack at 5000 K, held it at 3200 K for 4.5 ps, cooled it to 1400 K in 9 ps and then to 100 K, and relaxed it. r²SCAN in our DFT code at 500 eV (PAW, Γ point, dipole correction) then relaxed it for up to 12 steps, towards 0.12 eV/Å. Atoms tagged 0 stayed where the potentials put them, and those tagged 2 moved as one body. The undoped stacks' and crystalline oxides' values were calculated beforehand in our DFT code, with the same PAW files. A threshold shift is the vacuum step of a blank, which is the same stack with a layer of HfO₂, less this stack's. The learned potential is poor for open 4f shells, so it melted Y in place of Sm, and only the DFT relaxation tells the two apart. There Sm is trivalent, with its 4f electrons held in the core, so their levels are left out of the gap.", "check_against_measurements": "This method missed its check: for six elements, differences between mean shifts were 0.32 V off, where 0.25 was allowed and predicting no change gives 0.44. That supports a large change's direction, and not its size. The other quantities are unchecked. No measured shift was compared for Pb. No measured shift was compared for Sm.", "limits": "There is no silicon channel, gate metal or fixed charge, and the layer was put at the interface by hand. The potentials have no explicit long-range electrostatics. PET-MAD's energies favour large dipoles more than r²SCAN's do, so it probably exaggerates differences between layers. The slab's free faces can set its gap. The melt's height is fixed by an assumed volume for each oxide, which the added thickness mostly repeats.", "note": "This is one small glass. Its step scatters from glass to glass by 0.6 to 1.2 V, depending on the layer, so only the mean of many is a prediction. A state's shares are as our DFT code divides it among the atoms, and another division would give other shares.", "caution": "Some of these results are doubtful; see the notes after them.", "zero_of_the_shifts": "The blank only adds HfO₂ to HfO₂, which should shift nothing, yet its vacuum step lies 0.26 ± 0.05 V from that of the stack with no layer, for an unknown cause. So the zero of these shifts is unsure by about that much, and those from the blank were mostly more negative than the measured ones.", "threshold_shift_of_all_cells_V": {"mean": -0.701, "standard_error": 0.072, "cells": 126, "mean_from_the_stack_with_no_layer": -0.436}, "r2SCAN": {"vacuum_step_hafnia_less_silica_eV": -0.77, "slab_gap_eV": 3.541, "highest_filled_state_shares": {"O": 0.78, "Si": 0.0, "Hf": 0.04, "Pb": 0.18, "Sm": 0.0}, "lowest_empty_state_shares": {"O": 0.38, "Si": 0.03, "Hf": 0.01, "Pb": 0.58, "Sm": 0.0}, "threshold_shift_V": -1.007, "largest_force_left_eV_per_angstrom": 0.044, "dopants": {"Pb": {"effective_coordination_number": 3.43, "oxygen_bond_angstrom": 2.35, "share_of_its_oxygens_on_Si": 0.45, "share_of_its_oxygens_on_Hf": 0.75}, "Sm": {"effective_coordination_number": 5.97, "oxygen_bond_angstrom": 2.384, "share_of_its_oxygens_on_Si": 0.27, "share_of_its_oxygens_on_Hf": 0.82}}, "Si_O_Si_bridges": 41, "oxygens_on_one_Si": 14, "O_O_bonds": 0}, "structure_from_the_learned_potentials": {"cell_angstrom": [10.5, 10.5, 30.0], "elements": "O O Si O Si Si Si O O O O Si O O O O O O O Si O Si O Si O Si Si O O Si O Si O O O O O Si O O Si O Si Si O O Si O O O O Si Si O O O Si O Si O O O O O O O O Si O Si Si O O O O O Hf O O Hf Hf Hf O O Hf O O O O O Hf O O Hf Hf Hf Hf O O O O O Hf O Hf O O O Hf O O O O O O O Hf Hf Hf Hf Hf O Hf Hf O O O O O O Hf O O Hf O O O Hf O O Hf O O O Pb O Pb O O Pb O O Sm O O Pb Sm O O Pb Pb", "tags": "10101110010010010110101010010010010000111011101000000100111001110110001011212111111121122221121212111121122121122222111111212111111121111221111111111111111111111", "positions_angstrom": [[3.634, 1.21, 9.99], [4.858, 1.587, 7.676], [4.921, 6.862, 9.575], [4.294, 5.002, 6.755], [0.946, 3.523, 11.774], [2.545, 0.81, 11.146], [3.598, 2.528, 17.381], [9.667, 4.363, 6.159], [8.791, 8.791, 8.302], [2.123, 2.342, 11.66], [9.619, 6.216, 7.822], [8.195, 3.984, 6.78], [4.078, 5.906, 10.584], [8.882, 0.385, 5.208], [7.023, 5.058, 6.424], [10.366, 3.576, 10.459], [2.601, 3.229, 5.943], [3.407, 10.304, 12.139], [7.867, 2.618, 10.658], [2.325, 1.642, 6.044], [8.147, 8.159, 18.031], [7.65, 1.052, 6.053], [3.002, 7.494, 12.423], [9.894, 7.629, 8.559], [1.264, 0.007, 10.675], [5.708, 5.776, 7.011], [1.197, 8.036, 6.283], [0.114, 3.143, 13.101], [0.794, 8.129, 7.88], [0.125, 5.529, 6.728], [5.482, 8.161, 10.389], [8.999, 10.402, 8.308], [2.305, 1.253, 7.647], [6.09, 5.943, 16.691], [0.942, 1.291, 5.301], [7.701, 0.554, 7.605], [5.988, 5.991, 8.599], [3.509, 1.893, 8.554], [6.924, 10.495, 10.835], [7.819, 7.912, 11.117], [3.163, 5.892, 11.978], [0.524, 9.231, 5.43], [6.571, 8.956, 11.294], [3.068, 9.018, 13.134], [5.233, 1.523, 14.298], [8.339, 3.732, 8.376], [5.377, 2.784, 15.299], [3.242, 3.494, 8.563], [4.696, 9.592, 7.12], [5.389, 7.23, 6.35], [7.774, 2.646, 6.001], [4.857, 0.524, 6.418], [4.173, 8.086, 7.027], [8.359, 5.274, 10.595], [3.883, 7.493, 8.521], [3.593, 0.827, 5.435], [8.8, 3.81, 9.974], [1.547, 9.27, 13.679], [8.918, 6.704, 11.174], [1.544, 5.079, 7.388], [6.196, 0.616, 5.52], [8.944, 0.934, 12.385], [4.047, 5.083, 13.045], [10.07, 7.285, 10.145], [0.556, 6.672, 5.662], [9.192, 0.482, 9.796], [1.758, 5.004, 11.764], [10.387, 0.167, 5.788], [2.803, 8.039, 6.167], [2.924, 4.26, 7.158], [8.193, 1.036, 10.962], [10.269, 0.291, 7.398], [5.005, 2.715, 21.507], [8.488, 1.03, 21.994], [6.081, 4.454, 22.969], [2.532, 9.735, 22.058], [1.806, 6.2, 23.945], [7.581, 6.244, 20.306], [7.878, 4.163, 18.133], [1.606, 6.407, 20.217], [6.617, 2.246, 18.536], [6.063, 10.108, 14.666], [7.853, 9.656, 20.462], [8.494, 7.857, 21.996], [9.491, 0.951, 23.723], [2.136, 6.048, 18.317], [0.121, 8.567, 16.017], [6.08, 0.953, 22.976], [8.277, 2.701, 24.07], [3.136, 7.952, 23.907], [6.969, 6.206, 22.35], [7.923, 0.494, 14.934], [2.971, 7.94, 20.244], [1.806, 9.697, 23.949], [4.028, 7.967, 22.057], [6.97, 2.702, 22.351], [1.824, 2.579, 20.098], [8.275, 6.196, 24.066], [5.764, 0.624, 19.156], [0.453, 8.062, 20.677], [0.543, 0.994, 20.468], [10.058, 9.68, 19.02], [9.493, 4.452, 23.71], [3.964, 9.209, 14.483], [7.566, 4.475, 16.159], [3.132, 0.949, 23.896], [0.055, 2.693, 23.007], [5.622, 9.775, 16.647], [6.97, 9.703, 22.354], [8.493, 4.44, 21.957], [4.984, 6.178, 21.46], [8.275, 9.697, 24.076], [0.054, 6.199, 23.01], [0.054, 9.697, 23.019], [6.079, 7.953, 22.977], [0.766, 4.446, 24.783], [4.023, 4.439, 22.07], [4.06, 0.913, 22.03], [4.373, 10.027, 18.339], [8.746, 4.575, 19.91], [9.484, 1.813, 14.292], [2.702, 4.473, 20.407], [9.492, 7.952, 23.719], [8.998, 7.939, 19.928], [3.134, 4.453, 23.895], [5.028, 8.094, 18.451], [3.941, 3.266, 15.941], [2.537, 6.25, 22.117], [3.112, 0.83, 20.036], [3.6, 0.951, 17.002], [6.478, 7.843, 17.088], [5.033, 9.677, 21.489], [0.766, 0.952, 24.792], [9.057, 0.725, 19.98], [0.029, 3.506, 19.63], [9.333, 6.648, 12.72], [4.7, 3.06, 18.448], [1.805, 2.698, 23.943], [0.765, 7.946, 24.791], [7.602, 2.701, 20.299], [1.553, 9.683, 19.997], [2.305, 9.538, 18.134], [10.081, 6.078, 19.458], [2.544, 2.586, 22.062], [0.117, 6.681, 14.784], [6.203, 9.074, 12.858], [7.08, 6.745, 13.809], [6.179, 3.974, 14.494], [2.144, 2.892, 18.027], [5.243, 3.424, 12.374], [6.436, 2.566, 16.511], [7.223, 8.444, 15.266], [1.847, 9.921, 15.873], [0.158, 0.798, 15.525], [8.351, 1.137, 18.16], [0.65, 4.583, 17.533], [9.034, 9.917, 16.682], [8.956, 3.269, 15.422], [8.586, 6.03, 15.451], [4.473, 5.778, 18.712], [10.439, 9.441, 11.988]]}, "structure_after_r2SCAN": {"cell_angstrom": [10.5, 10.5, 30.0], "elements": "O O Si O Si Si Si O O O O Si O O O O O O O Si O Si O Si O Si Si O O Si O Si O O O O O Si O O Si O Si Si O O Si O O O O Si Si O O O Si O Si O O O O O O O O Si O Si Si O O O O O Hf O O Hf Hf Hf O O Hf O O O O O Hf O O Hf Hf Hf Hf O O O O O Hf O Hf O O O Hf O O O O O O O Hf Hf Hf Hf Hf O Hf Hf O O O O O O Hf O O Hf O O O Hf O O Hf O O O Pb O Pb O O Pb O O Sm O O Pb Sm O O Pb Pb", "tags": "10101110010010010110101010010010010000111011101000000100111001110110001011212111111121122221121212111121122121122222111111212111111121111221111111111111111111111", "positions_angstrom": [[3.613, 1.195, 9.979], [4.858, 1.587, 7.676], [4.876, 6.792, 9.564], [4.294, 5.002, 6.755], [0.856, 3.388, 11.767], [2.49, 0.713, 11.077], [3.376, 2.159, 17.221], [9.667, 4.363, 6.159], [8.791, 8.791, 8.302], [2.054, 2.226, 11.648], [9.619, 6.216, 7.822], [8.195, 3.984, 6.78], [4.004, 5.772, 10.476], [8.882, 0.385, 5.208], [7.023, 5.058, 6.424], [10.285, 3.449, 10.452], [2.601, 3.229, 5.943], [3.366, 10.17, 12.01], [7.743, 2.581, 10.61], [2.325, 1.642, 6.044], [7.912, 7.656, 17.879], [7.65, 1.052, 6.053], [2.911, 7.357, 12.244], [9.894, 7.629, 8.559], [1.212, -0.067, 10.57], [5.708, 5.776, 7.011], [1.197, 8.036, 6.283], [0.02, 3.003, 13.088], [0.794, 8.129, 7.88], [0.125, 5.529, 6.728], [5.412, 8.056, 10.42], [8.999, 10.402, 8.308], [2.305, 1.253, 7.647], [5.832, 5.654, 16.45], [0.942, 1.291, 5.301], [7.701, 0.554, 7.605], [5.988, 5.991, 8.599], [3.509, 1.893, 8.554], [6.843, 10.424, 10.731], [7.8, 7.877, 10.984], [3.073, 5.759, 11.861], [0.524, 9.231, 5.43], [6.538, 8.886, 11.23], [2.992, 8.863, 12.955], [5.003, 1.235, 14.104], [8.339, 3.732, 8.376], [5.127, 2.474, 15.124], [3.242, 3.494, 8.563], [4.696, 9.592, 7.12], [5.389, 7.23, 6.35], [7.774, 2.646, 6.001], [4.857, 0.524, 6.418], [4.173, 8.086, 7.027], [8.327, 5.221, 10.579], [3.883, 7.493, 8.521], [3.593, 0.827, 5.435], [8.741, 3.749, 9.974], [1.471, 9.135, 13.458], [8.875, 6.662, 11.121], [1.544, 5.079, 7.388], [6.196, 0.616, 5.52], [8.792, 0.879, 12.33], [3.967, 4.963, 12.926], [10.07, 7.242, 10.136], [0.556, 6.672, 5.662], [9.153, 0.498, 9.785], [1.661, 4.874, 11.702], [10.387, 0.167, 5.788], [2.803, 8.039, 6.167], [2.924, 4.26, 7.158], [8.079, 0.997, 10.905], [10.269, 0.291, 7.398], [4.72, 2.214, 21.332], [8.186, 0.532, 21.81], [5.786, 3.947, 22.783], [2.246, 9.228, 21.871], [1.511, 5.693, 23.76], [7.293, 5.754, 20.135], [7.547, 3.771, 17.978], [1.318, 5.9, 20.044], [6.391, 1.843, 18.347], [5.905, 9.896, 14.597], [7.572, 9.162, 20.277], [8.194, 7.365, 21.82], [9.196, 0.444, 23.538], [1.846, 5.585, 18.142], [-0.009, 8.168, 15.761], [5.785, 0.446, 22.79], [7.982, 2.194, 23.884], [2.841, 7.445, 23.721], [6.674, 5.699, 22.165], [7.743, 0.294, 14.801], [2.692, 7.412, 20.058], [1.512, 9.19, 23.763], [3.736, 7.461, 21.877], [6.675, 2.195, 22.165], [1.544, 2.101, 19.917], [7.98, 5.689, 23.88], [5.528, 0.276, 19.086], [0.18, 7.574, 20.512], [0.275, 0.512, 20.295], [9.794, 9.201, 18.864], [9.198, 3.945, 23.525], [3.878, 8.96, 14.312], [7.279, 4.17, 16.01], [2.837, 0.442, 23.711], [-0.24, 2.186, 22.821], [5.439, 9.467, 16.561], [6.675, 9.196, 22.168], [8.201, 3.95, 21.781], [4.697, 5.672, 21.262], [7.98, 9.19, 23.89], [-0.241, 5.692, 22.824], [-0.241, 9.19, 22.833], [5.784, 7.446, 22.792], [0.472, 3.94, 24.597], [3.734, 3.934, 21.896], [3.781, 0.416, 21.858], [4.145, 9.674, 18.277], [8.465, 4.1, 19.744], [9.323, 1.6, 14.244], [2.436, 3.984, 20.212], [9.197, 7.445, 23.533], [8.731, 7.448, 19.771], [2.839, 3.946, 23.709], [4.818, 7.75, 18.354], [3.68, 2.91, 15.775], [2.255, 5.74, 21.942], [2.863, 0.352, 19.862], [3.428, 0.58, 16.872], [6.221, 7.517, 16.96], [4.743, 9.171, 21.289], [0.471, 0.445, 24.607], [8.782, 0.243, 19.811], [-0.244, 3.025, 19.457], [9.24, 6.625, 12.676], [4.473, 2.699, 18.279], [1.51, 2.192, 23.758], [0.47, 7.439, 24.605], [7.344, 2.246, 20.128], [1.273, 9.191, 19.832], [2.095, 9.112, 18.005], [9.806, 5.59, 19.31], [2.259, 2.092, 21.878], [-0.042, 6.241, 14.657], [6.198, 8.971, 12.787], [6.933, 6.534, 13.695], [5.938, 3.672, 14.342], [1.898, 2.433, 17.855], [5.028, 3.232, 12.204], [6.183, 2.215, 16.321], [7.082, 8.196, 15.185], [1.734, 9.616, 15.73], [-0.011, 0.511, 15.39], [8.096, 0.709, 18.0], [0.368, 4.093, 17.356], [8.826, 9.478, 16.488], [8.776, 3.016, 15.396], [8.354, 5.689, 15.267], [4.182, 5.426, 18.552], [10.353, 9.379, 11.897]]}, "notes_on_the_results": {"known_limit": "Where our DFT code holds a lanthanide's 4f shell in the core, it uses pslibrary's PAW files with an added f projector. That projector was set by agreement with VASP, so a repeat in VASP isn't wholly independent. "}, "run_times": ["melt and quench of 2 cells with the learned potential PET-MAD, 64 runs (161 atoms): 2,015 to 6,331 s each on 4 vCPUs (AMD EPYC, Intel Xeon).", "r²SCAN relaxation in our DFT code, 127 runs (161 atoms): 126 to 974 s each on 16 vCPUs (AMD EPYC, Intel Xeon).", "HSE06 single point in our DFT code, 4 runs (161 atoms): 677 to 1,255 s each on 16 vCPUs (AMD EPYC, Intel Xeon)."]}